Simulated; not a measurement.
{"defect": "a dangling bond on Si, backed by two Si and one O", "passivant": "F", "place": "0.6 Å into the Si from interface 1, the upper (001) face of Si under SiO₂", "stack": "HfO₂/SiO₂ on Si(001)", "series": ["one dangling bond's passivants (at H102, a dangling bond on Si, backed by two Si and one O) in a stack of HfO₂/SiO₂ on Si(001), by the passivant", "F on the dangling bonds in a stack of HfO₂/SiO₂ on Si(001)", "F, at the dangling bond that H102 leaves in a stack of HfO₂/SiO₂ on Si(001), and in stacks of the same bonding, by the channel's share of Ge"], "model": "The clean cell has 289 atoms and is 10.9 × 10.9 Å in the plane. It repeats 16 Å of Si, 6 Å of amorphous SiO₂, 10 Å of amorphous HfO₂ and 6 Å of amorphous SiO₂, with no vacuum. The cell is a periodic stack of 16 Å of Si(001), at its own r²SCAN lattice in the plane, and 10 Å of amorphous HfO₂, of about 9.5 g/cm³, with 6 Å of amorphous SiO₂ between them on each side. The channel's two faces have 24 Si–O and 4 Si–H bonds, and 2 Si–Si between their own atoms. The film has just enough oxygen to close every shell. The learned potentials NEP89 and PET-MAD melted the film and cooled it over about 160 ps, with restraints that kept the faces' chosen bonds, the layers and a small dipole, and kept it from crystallising. It was chosen from several such quenches for a clean gap and a weak field in the channel, in r²SCAN. r²SCAN made and undid 24 defects in it, to let it settle, and relaxed its atoms and its period. A real interface has many local structures, and this is only one model.", "method": "Plane-wave PAW DFT in our DFT code, with waves that fade out about a cutoff of 510 eV and end at 561, the one k-point (¼, ¼, ¼) and 0.01 eV of Gaussian smearing. The meta-GGA r²SCAN and the screened hybrid HSE06 each relaxed all the atoms, at a fixed lattice. The learned potential PET-MAD, which knows no charge, relaxed 12 starts of the bare defect and 40 with the passivant, and proposed their forms. Rough neutral single points, and then the relaxed states' orbitals, suggested which charges could be stable with the Fermi level between about -1.6 and 2.7 eV on HSE06's scale below. No charge past ±4 was tried, nor past ±2 in a cell that differs from the clean one only by an O atom or an added H. r²SCAN relaxed the likeliest forms, and any that were built by rule, with the charge +1, 0 or −1 when bare and 0 with the passivant. In each charge that the passivated one held, it also relaxed any new form among the lowest two that another learned potential found from those forms and 32 or more distortions. For the passivated defect that search had two rounds, whose starts and forms are counted together, repeats included. The second had more and other distortions, and handed up to twice as many forms to r²SCAN. HSE06 relaxed the lowest of them, and further starts. Each charge's lowest state was then solved again with a free spin and a search for lower electronic states. A charge counts only if it stays at the defect, and its periodic images are removed by this study's own solution of Komsa and Pasquarello's model for layered dielectrics. The single points are only of the charges that HSE06 holds. So small a cell can't show a shallow level. A layer's band edges are calculated apart, in the same functional on a k-mesh, and lined up by the potential at its inner atoms. They are the bulk material's, and lack a thin layer's confinement, though a monolayer's are those of the lone sheet. A crystal's have r²SCAN's shift from spin–orbit coupling, which nothing else has, and a glass's lie in the tails of its bands. No energy has vibrations or temperature.", "known_errors": "Against 10 measured activation energies of H₂'s reaction with dangling bonds and of the H's loss, with zero-point terms, HSE06 was 0.35 eV off on average (16% of their size). That missed our marks, but beat predicting no change between like cases. The others' mean misses were: HISS 0.36 eV (17%), r²SCAN 0.39 eV (18%). At the Si and Ge of a channel, its barriers counted from H₂ in the gas were on average 0.33 eV too low (21%), and its energies to free an H atom 0.48 eV too high (18%). Some of the measured barriers count from H₂ dissolved in the oxide, which could move that first error by 0.1 eV (6%) either way. Those are all in Si, SiGe, SiC or SiO₂, and no other material's, passivant's or step's energy was checked. r²SCAN's anharmonic X–H stretches were on average 2.6% from 12 measured ones, some of them on free surfaces. That failed our check, as it did no better between like cases than predicting no change. Against 10 measured levels of dangling bonds at Si and SiC under SiO₂, HSE06 was 0.58 eV off on average (28% of the gap). That failed our check, as it did no better between like cases than predicting no change. On Si its +1/0 levels were on average 0.31 eV too low (28%), and its 0/−1 levels 0.13 eV too high (12%). On SiC those of a C adatom over a second-layer C, which may not be the measured centre, were 2.01 eV too high (62%). Against 46 measured levels of main-group defects in bulk crystals, placed in the middle of such stacks' channels, HSE06 gave a value for 43, and was 0.13 eV off on average (7% of the gap). That missed our marks, but beat predicting no change between like cases. Against 24 measured levels of transition metals placed likewise, HSE06 was 0.18 eV off on average (13% of the gap). That passed our check. Against 9 measured levels in insulators, which are less surely assigned, HSE06 gave a value for 7, and was 0.54 eV off on average (8% of the insulator's calculated gap), mostly too low. That missed our marks, but beat predicting no change between like cases. Against 36 measured valence offsets at insulators, HSE06 was 0.73 eV off on average (36% of their size), mostly too low. That missed our marks, but beat predicting no change between like cases. HSE06's isotropic hyperfine couplings were a median of 22% from 9 measured ones. That missed our marks, but beat predicting no change between like cases. This stack's HSE06 barrier for holes from Si into amorphous SiO₂, as a mean over its interfaces, is 0.61 eV (14%) under the median of 4 laboratories' measurements. This stack's HSE06 barrier for holes from amorphous HfO₂ into amorphous SiO₂, as a mean over its interfaces, is 0.54 eV (53%) under the median of 2 laboratories' measurements. This stack's HSE06 barrier for electrons from the valence edge of Si into amorphous SiO₂, as a mean over its interfaces, is 0.63 eV (15%) under the median of 2 laboratories' measurements. A 4×4 k-mesh moved r²SCAN's formation energies of seven defects by up to 0.03 eV (about 1%) in a stack on Si that is 12 Å wide, and a Si vacancy's by 0.18 eV (about 5%) in one of 11 Å. The search for forms had one round unless the method says two, and it can miss a lower one, above all in a glass. After one round, a harder search put some charge over 0.1 eV lower in r²SCAN in 18 of 70 random defects, by 0.55 eV on average (19% of those formation energies) and up to 1.3. After two, a third round did so in 8 of 50 others, by 0.47 eV on average (23% of those formation energies) and up to 1.0. A state with fewer than two unpaired electrons had our DFT code's light search for lower electronic states, and its standard one lowered none of 180 such states. In 139 defects, VASP's r²SCAN levels on the same structures differed by 0.02 eV on average (0.8% of the first layer's HSE06 gap). In 73 cases drawn at random, a wider search from another seed found a passivated form over 0.1 eV lower in r²SCAN for 21, by up to 3.44 eV (74% of its binding energy). In 69 cases, VASP's r²SCAN binding energy on the same structures differed by 0.03 eV on average (0.5%).", "notes": ["The stack was built round an H atom at this site, so a larger passivant may have less room than one that was there as the insulator grew.", "In each charge the search preferred forms in which the passivant stays as a cap on that atom. One with other bonds can be lower.", "The lone interstitial: In HSE06's charge +1 it brings the new bonds Si52–F290 and Si63–F290. In HSE06's charge −1 it brings the new bond Si58–F290.", "Bare: At a level outside the gap of Si, one of the two charges would in time give its carrier to those bands. It stays at the defect here, since this thin cell's gap is wider or its own atoms hold it.", "With the passivant: No other charge was run, as no form had an orbital at the defect that could take one in that range. This cell can't show a shallow level."], "conventions": "Edges, levels and orbitals count from each functional's own valence edge of Si, where that layer comes nearest to the bare defect, though a lone interstitial inside that layer counts from the edge at its own place. A built-in field makes that edge vary with depth, which moves any energy that changes the charge. A binding energy is what it takes to remove the passivant, and a reaction energy is negative where passivation gives energy off. An energy at an edge or at mid-gap has the Fermi level there in Si, and each defect in its lowest held charge. Atoms keep their numbers in the clean stack, added ones follow those, and z runs across the layers. Each near atom is at its periodic image nearest the defect, so a bond may cross the cell's edge. An IAO charge is an atom's charge in our DFT code's intrinsic atomic orbitals.", "band_edges_eV": {"HSE06": {"Si": {"valence": 0.0, "conduction": 1.13}, "amorphous SiO₂": {"valence": -3.96, "conduction": 3.52}, "amorphous HfO₂": {"valence": -3.2, "conduction": 2.36}}, "HISS": {"Si": {"valence": 0.0, "conduction": 1.41}, "amorphous SiO₂": {"valence": -4.45, "conduction": 4.1}, "amorphous HfO₂": {"valence": -3.63, "conduction": 2.73}}, "TASK": {"Si": {"valence": 0.0, "conduction": 1.0}, "amorphous SiO₂": {"valence": -3.73, "conduction": 4.77}, "amorphous HfO₂": {"valence": -2.93, "conduction": 2.39}}, "r²SCAN": {"Si": {"valence": 0.0, "conduction": 0.76}, "amorphous SiO₂": {"valence": -3.36, "conduction": 3.0}, "amorphous HfO₂": {"valence": -2.68, "conduction": 1.77}}, "G₀W₀ from HSE06, in the bulk crystal, on HSE06's scale, with no like correction to the defect's levels": {"known_error": "G₀W₀'s edges aren't shown to be better than the hybrids'. It has no vertex terms or vibrations, its gap of Si is 1.41 eV, or 26% over the 1.12 measured at room temperature, and a start from r²SCAN made seven crystals' gaps 6 to 15% narrower.", "Si": {"valence": -0.55, "conduction": 0.86}}}, "binding_energy_eV": {"against a free F atom": {"with both in charge 0": {"HSE06": 5.97, "HISS": 6.09, "r²SCAN": 6.14}, "at the valence edge": {"HSE06": 5.56, "HISS": 5.59, "r²SCAN": 6.03}, "at mid-gap": {"HSE06": 5.97, "HISS": 6.09, "r²SCAN": 6.14}, "at the conduction edge": {"HSE06": 5.97, "HISS": 6.09, "r²SCAN": 6.14}}, "against interstitial F, as found at one place 6.5 Å into the Si": {"at the valence edge, where HSE06 gives that the charge +1": {"HSE06": 2.31, "r²SCAN": 2.78}, "at mid-gap, where HSE06 gives that the charge +1": {"HSE06": 3.28, "r²SCAN": 3.28}, "at the conduction edge, where HSE06 gives that the charge −1": {"HSE06": 3.31, "r²SCAN": 3.37}}}, "reaction_energy_at_mid-gap_eV": {"exchanging atoms with F₂ molecules": {"HSE06": -5.19, "HISS": -5.44, "r²SCAN": -5.28}, "from HF, giving off 1/2 H₂": {"HSE06": -2.28, "HISS": -2.4, "r²SCAN": -2.47}}, "effect on the gap of Si": {"bare, it has a deep level in the gap; with the passivant, it is neutral across the gap": ["HSE06", "HISS", "r²SCAN"]}, "lowest_held_charges_as_the_Fermi_level_rises_through_that_gap": {"bare": {"HSE06": ["+1", "0"], "HISS": ["+1", "0"], "TASK": ["+1", "0"], "r²SCAN": ["+1", "0"]}, "passivated": {"HSE06": ["0"], "HISS": ["0"], "r²SCAN": ["0"]}}, "charge_transition_levels_eV": {"bare": {"+1/0": {"HSE06": 0.4, "HISS": 0.5, "TASK": 0.17, "r²SCAN": 0.11}, "0/−1": {"HSE06": 1.35, "HISS": 1.69, "TASK": 1.27, "r²SCAN": 1.07}}, "passivated": "No deep level was found."}, "agreement_of_the_functionals": {"spread_of_the_binding_energy_at_mid-gap": "0.17 eV, or 3% of HSE06's binding energy", "all_give_the_reaction_with_the_elements_one_sign": true, "all_give_one_effect_on_the_gap": true}, "bare_at_mid-gap_in_HSE06": [{"charge": "0", "net_spin_moment_mu_B": 1, "atoms": [{"atom": "Si91", "bonds_angstrom": {"O97": 1.659, "Si81": 2.315, "Si88": 2.324}, "bond_angles_degrees": [107.5, 107.9, 112.8], "iao_charge": 0.52, "iao_charge_in_the_clean_stack": 0.67}], "largest_move_of_a_host_atom_angstrom": {"within 5 Å": 0.06, "beyond": 0.03}, "hirshfeld_spins": {"Si91": 0.55}, "hyperfine_couplings_MHz": [{"atom": "Si91", "isotope": "Si-29", "isotropic": -464.3, "principal_values": [-597.8, -399.1, -396.1]}, {"atom": "Si81", "isotope": "Si-29", "isotropic": -28.8, "principal_values": [-41.5, -23.4, -21.6]}, {"atom": "Si88", "isotope": "Si-29", "isotropic": -28.7, "principal_values": [-41.3, -23.4, -21.5]}, {"atom": "O97", "isotope": "O-17", "isotropic": -25.5, "principal_values": [-38.6, -19.2, -18.5]}], "localised_orbitals": [{"eV": 0.03, "spin": "up", "filling": 1.0, "share_on_the_near_atoms": 0.78, "largest_shares": {"Si91": 0.4, "Si81": 0.08, "Si88": 0.08}}], "included_correction_for_periodic_images_eV": 0.0}], "passivated_in_HSE06": [{"charge": "0", "net_spin_moment_mu_B": 0, "atoms": [{"atom": "F290", "bonds_angstrom": {"Si91": 1.602}, "iao_charge": -0.54}, {"atom": "Si91", "bonds_angstrom": {"F290": 1.602, "O97": 1.648, "Si81": 2.303, "Si88": 2.317}, "bond_angles_degrees": [104.6, 106.9, 108.0, 108.6, 112.5, 116.4], "iao_charge": 1.12, "iao_charge_in_the_clean_stack": 0.67}], "new_bonds_angstrom": {"Si91–F290": 1.6}, "largest_move_of_a_host_atom_angstrom": {"within 5 Å": 0.09, "beyond": 0.01}, "included_correction_for_periodic_images_eV": 0.0, "near_atoms_angstrom": {"Si91": [-0.45, -0.36, -0.55], "F290": [0.45, 0.36, 0.55], "O97": [-1.51, -1.44, 0.11], "Si81": [1.05, -1.53, -1.85], "Si88": [-1.67, 1.29, -1.62], "O129": [-1.37, 0.39, 2.49], "O272": [0.56, -1.56, 2.58], "Si217": [-0.89, -1.03, 3.13], "O101": [2.53, -2.21, 0.88], "Si175": [-1.59, 1.98, 2.67], "Si94": [-2.64, -2.56, -0.35], "Si90": [2.13, -3.03, -0.46], "O107": [-2.47, 2.56, 1.42], "O205": [-0.16, 2.72, 2.7], "Si119": [2.08, -2.15, 2.43], "O103": [2.01, 3.14, 1.17], "Si80": [-3.05, -0.08, -2.97], "Si73": [-0.32, -2.9, -3.11], "Si275": [0.8, 3.83, 2.01]}}], "run_times": ["r²SCAN relaxation in our DFT code, 32 runs (288 to 290 atoms): 124 to 851 s each on 16 vCPUs (AMD EPYC).", "search of the defect's forms with the learned potential PET-MAD, 5 runs (288 to 290 atoms): 173 to 561 s each on 16 vCPUs (AMD EPYC, Intel Xeon).", "r²SCAN single point with a search for lower states in our DFT code, 4 runs (289 to 290 atoms): 184 to 193 s each on 32 vCPUs (AMD EPYC).", "r²SCAN rough single points on the proposed forms in our DFT code, 9 runs (288 to 290 atoms): 39 to 264 s each on 16 vCPUs (AMD EPYC, Intel Xeon, Intel Xeon 6975P-C).", "r²SCAN single point with a search for lower states in our DFT code, 3 runs (288 atoms): 22 to 35 s each on one H200.", "HSE06 relaxation in our DFT code, 5 runs (289 to 290 atoms): 231 to 481 s each on 32 vCPUs (AMD EPYC).", "HSE06 single point with a search for lower states in our DFT code (289 atoms): 74 s on one H100.", "HSE06 relaxation in our DFT code, 4 runs (288 to 290 atoms): 25 to 82 s each on one H200.", "HSE06 relaxation in our DFT code (288 atoms): 44 s on one H100.", "HSE06 single point with a search for lower states in our DFT code, 7 runs (288 to 290 atoms): 67 to 76 s each on one H200.", "HISS single point with a search for lower states in our DFT code, 5 runs (288 to 289 atoms): 91 to 114 s each on one H200.", "TASK single point with a search for lower states in our DFT code, 2 runs (288 atoms): 18 to 39 s each on one H200.", "TASK single point with a search for lower states in our DFT code (289 atoms): 215 s on 32 vCPUs (AMD EPYC).", "TASK single point with a search for lower states in our DFT code (288 atoms): 37 s on one H100.", "relaxations with a learned potential, and not DFT, 6 runs (289 to 290 atoms): 6 to 12 s each on one shared H100.", "r²SCAN relaxation in our DFT code (289 atoms): 17 s on one H100."]}